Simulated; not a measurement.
{"title": "Selective deposition: RuO₄ [ruthenium tetroxide] on a layer of the inhibitor iPrOH [isopropanol] on bare Ru(0001)", "layer": {"each_molecule_binds_by": "iPrOH → C₃H₇O* + ½ H₂", "molecules_in_the_full_cell": 6, "molecules_per_nm2": 3.8, "note": "The layer is taken as given here, whether or not it would form and last at a process's temperature."}, "notation": "A star marks what is bound to the surface, and an inhibitor's group is written as its formula in square brackets.", "series": [{"series": "Selective deposition: RuO₄ [ruthenium tetroxide] on a layer of iPrOH [isopropanol] on each surface", "what_changes": "the surface"}, {"series": "Selective deposition: each precursor on a layer of iPrOH [isopropanol] on bare Ru(0001)", "what_changes": "the precursor"}, {"series": "Selective deposition: RuO₄ [ruthenium tetroxide] on a layer of each inhibitor on bare Ru(0001)", "what_changes": "the inhibitor"}], "method": {"slab": "The slab was cut from the bulk crystal, with 4 atomic layers. The lowest 2 are held at the bulk's places. Its pattern was then repeated in a wider cell. Learned potentials proposed the layer's packing. For this record DFT relaxed all but the 50 held atoms of the slab's 166 (Ru₁₀₀C₁₈H₄₂O₆), in a periodic cell of 13.49 by 13.49 Å at 120° (1.57 nm²) that is 25 Å high. Those atoms and that height are the full layer's.", "dft": "Plane-wave PAW DFT, with a cutoff of 540 eV (around which the plane waves fade out), a 2×2 mesh of k-points shifted from Γ by 0.5 and 0.5 of a step, Gaussian smearing of 0.2 eV and a dipole correction. Each gas is one molecule in a box, at the same cutoff. Structures were converged on r²SCAN+rVV10's own forces, to 0.05 eV/Å, or at worst 0.1, unless a doubt says otherwise, by our optimiser, in which a learned potential only chooses the next point. Each energy is then a single point with a search for lower electronic states, magnetic ones included. The values in optB88-vdW and rev-vdW-DF2 are such single points on r²SCAN+rVV10's structures, and not those methods' own minima or saddles.", "search": "The structures were proposed by the potential PET-MAD (PET-MAD-S 1.6, learned from r²SCAN without spin), with D3(BJ) added. For binding, the whole precursor was dropped on the layer from up to 32 starts, and the lowest were briefly annealed with the layer. A reaction's own start counts as bound too, unless the potential's way in to it has a hump that would hinder it. A lower start behind such a hump is noted, or listed as a reaction if it binds by over 1.8 eV. Each search's energies count from the lowest, in DFT, of a few forms of the layer alone, among them any lower one that it had itself made. These reactions were searched, unless a note says otherwise: the sort that is fastest on the clean face and up to two others, at the roomiest places that the layer leaves, and the likeliest of a few sorts of attack on the inhibitor. For each, the precursor was lowered into the layer from up to 32 starts, held with its bonds half made, and annealed. The lowest structures were climbed to saddles, or scanned along those bonds. Where the top was low, the precursor was also drawn back out by stages, to look for a higher point on its way in. DFT then converged the best path's top and its products, but didn't follow the path between them. A saddle has a negative curvature in DFT along the reacting bonds, and may have soft unstable motions besides. Where none was reached, the top is a structure that springs held, without the springs' energy, which can lie above or below the true saddle. Where the way in has a top too, the values are for the one whose free energy at 500 K is estimated to be higher, and each rate takes whichever is higher by its own method and temperature. A second learned potential also annealed some of the best structures, and its structure is used where DFT found that clearly lower. A lower pose or path, or another reaction altogether, may exist.", "states": "All of these are r²SCAN+rVV10's, unless a key names another method. An atom's number is its place in the cell, and a bonded neighbour is any atom within about 1.3 times the sum of the covalent radii, which at a saddle can be a mere contact. Energies count from the surface before the step, with any arriving gas far away. Atoms' moments are Hirshfeld's. The dipole is the whole cell's, and is positive where its positive end is on top. The room above a site is the mean distance to the inhibitors' nearest heavy atom from points 1.5, 3 and 4.5 Å above it, each counted up to 6 Å. Positions are those of the precursor and the atoms that hold it, with the vacuum along +z.", "rates": "Rates are by transition-state theory, from each named method's energies on r²SCAN+rVV10's structures, with a value for each temperature. The spread is the range of the methods' logarithms. rev-vdW-DF2 and optB88-vdW are close kin, so their agreement shows little. Gases are ideal, with their translation, rigid rotation, symmetry number and spin. Vibrations from the clean face are r²SCAN+rVV10's harmonic ones for the same sort of state without the inhibitor, so they leave out any entropy that crowding takes. Estimated vibrations come from a rule of ours, which turns a gas's rigid motions into soft vibrations and is fitted to calculated ones, so their prefactors are only typical ones. On 919 calculated states, most of them outside that fit, it misses the free energy's thermal part by 12% on average (about 13-fold in a rate at 280 °C), and by far more with bulky ligands, so it's shifted to match a like calculated state where there is one. Every site is taken to cover 0.2 nm², to match the calculated one, to ignore its neighbours and to trap each molecule that strikes it while it's empty. Desorption follows from that by detailed balance. “At once” marks a constant over kT/h, about 10¹³ s⁻¹, where this theory fails and no spread is given. A reaction's rate is how fast an unreacted site is converted for good, if that were its only reaction. A product can fall back until its by-product leaves, or until a further step uses it up, which is assumed to take a second. Only the time that a site spends unreacted is counted, so a rate can exceed that step's. A reaction with no barrier, whose product lies below the bound molecule, is taken straight from the gas, with no wait as that molecule, so its rate is an upper limit. The rate includes the wait for a molecule, so it can't exceed the collisions, and methods that all reach that limit may still differ on the barrier. Tunnelling, other conformers and a weakly bound molecule's free gliding are left out, so the spread isn't the whole error. These are single steps on an ideal face, and not rates of growth."}, "known_errors": ["This method's transition states missed our check against measurements: r²SCAN+rVV10 put 18 of 19, mostly of small molecules on silicon and metals, lower against the gas than experiments do, and was off by 0.38 eV on average (76% of their mean size, or 3.7 decades in a rate at 250 °C), and rev-vdW-DF2 by 0.30 eV (59%). A second check judged r²SCAN+rVV10's mean errors by pass marks that we fixed beforehand. Its measurements are mostly of small molecules, and its desorptions mostly of weakly bound ones, near 200 K. The 55 free-energy barriers to desorption from metals were 22% off, mostly too high, which passes, but is no better than guessing one value for all (rev-vdW-DF2 was 30% off, mostly too low, and misses). Without Au and Ag r²SCAN+rVV10's error is 32%, which would miss. The 31 on bare oxides and graphite were 18% off, which passes (rev-vdW-DF2 was 29% off, and misses). The 20 prefactors of desorption were 1.5 decades off, mostly too high, which only just passes, but is no better than guessing one value for all. The 16 free-energy barriers to a first reaction on metals were 26% off, mostly too low, which misses (rev-vdW-DF2 was 26% off, mostly too low, and misses). The 14 free-energy barriers to a layer's decomposition on metals were 51% off, mostly too high, which misses, and is no better than guessing one value for all (rev-vdW-DF2 was 50% off, and misses). The worst was four times too high, in a perfect layer that left its fragments no free site, and 3 more layers gave no value. The 10 chances that a precursor reacts at a collision were 4.2 decades off, too high in 8, which misses, and is no better than guessing one value for all (rev-vdW-DF2 was 4.0 decades off, too high in 8, and misses). About half of those references are our estimates from the dose that saturates a face, whereas the calculation is for its best site. The 12 chances that H₂ or CH₄ reacts at a collision with a metal were 1.6 decades off, too high in 12, which passes (rev-vdW-DF2 was 1.0 decades off, too high in 10, and passes). The 43 full layers' densities were 27% off, which misses. On metals the outcome was right for 42 of 43 molecules that react on heating, and 18 of 27 that leave whole, which misses. Another 5 of its slowest cases hadn't ended. No rate was checked for a precursor of Mo, Ru or Hf, on a native oxide, or for any precursor on a layer.", "The layer is one packing in a small periodic cell, on an ideal slab, and a missing molecule repeats in every cell. A real layer has a range of gaps, and boundaries and dirt, and can spread aside to make room. A co-reactant can also change it, as by hydrolysing a silane's remaining ligands. So these numbers don't say whether a real film grows. No barrier in a layer has been checked against a measurement.", "Forty cases on layers were searched again, from another seed and with twice the effort. In r²SCAN+rVV10, 76 bound states moved by 0.06 eV on average (5% of the binding), and three were lower by 0.2 to 0.9 eV. 126 reactions' tops moved by 0.15 eV (13% of their mean distance from the gas's level): 12 were lower by 0.2 to 1.3 eV, and 14 higher by 0.2 to 1.0. So the fastest rate at 250 °C moved over a hundredfold on 17 of 75 faces. Both searches share their potentials and their rules for sites, and can miss the same path.", "Outside the rates, energies are electronic ones, extrapolated to no smearing, with no zero-point, thermal or entropy terms and no spin–orbit coupling. They hold for this slab and coverage, and the slab's size wasn't varied for this case.", "These are calculated steps on ideal slabs, and no forecast of whether or where a film grows, even where the methods agree. A rule that we built on such steps called 22 of 50 published cases of selective deposition rightly (44%), where always saying “no selectivity” gets 25."], "on_the_full_layer": {"the_layer_alone": {"room_above_the_roomiest_site_Å": 2.8, "work_function_eV": 3.11, "dipole_e_Å": 1.77}, "binding": {"doubts": ["Some of these results are doubtful; see the notes after them."], "value": {"quantity": "adsorption energy of the whole precursor, which is negative where it binds", "eV": {"r²SCAN+rVV10": -4.68, "optB88-vdW": -4.17, "rev-vdW-DF2": -4.04}, "agreement": "The slab's 3 methods with dispersion agree on the sign, and span 0.64 eV, or 14% of r²SCAN+rVV10's value."}, "held_by": "bonding of its O to the face's Ru and bonding of its Ru to the face's Ru", "shortest_distances_Å": {"its O to the face's Ru": 1.93}, "height_of_its_Ru_above_the_undisturbed_layer's_highest_heavy_atom_Å": -1.2, "bader_charge_of_the_bound_molecule_e": -1.71, "notes_on_the_results": {"doubts": ["The search moved inhibitors by up to 1.5 Å across the face, and the energies include that. No barrier to those moves was calculated, so the layer may block more than this shows."]}}, "reactions": [{"sort": "scission of its Ru–O bond", "equation": "RuO₄ → RuO₃* + O*", "outcome": "The learned potential found no barrier to the change of bonds, and DFT didn't test that.", "doubts": ["Some of these results are doubtful; see the notes after them."], "values": [{"quantity": "reaction energy with all the products on the surface, from the layer and the gas apart", "eV": {"r²SCAN+rVV10": -5.62, "optB88-vdW": -4.99, "rev-vdW-DF2": -4.89}, "agreement": "The slab's 3 methods with dispersion agree on the sign, and span 0.73 eV, or 13% of r²SCAN+rVV10's value."}], "states": [{"state": "the products on the surface", "energy_eV": -5.62, "lengths_Å": {"Ru167–O168": 3.06, "Ru167–Ru83": 2.63, "O168–Ru83": 2.03}, "height_of_its_Ru_above_the_undisturbed_layer's_highest_heavy_atom_Å": -1.5, "bonded_neighbours_Å": {"Ru83": "O168 2.03, 10 Ru at 2.59 to 2.79", "Ru167": "O170 1.68, O169 1.86, O171 1.96, Ru78 2.51, Ru83 2.63, Ru82 2.85", "O168": "Ru87 2.02, Ru83 2.03, Ru88 2.05"}, "bader_charges_e": {"Ru83": 0.24, "Ru167": 1.31, "O168": -0.91}, "work_function_eV": 3.61, "dipole_e_Å": 1.33}], "positions_Å": {"the products on the surface": "Ru77 9.42 0.77 12.48; Ru78 6.75 0.71 12.36; Ru82 8.13 3.19 12.33; Ru83 5.39 3.15 12.47; Ru87 6.68 5.48 12.34; Ru88 4.13 5.40 12.29; Ru167 6.67 2.04 14.49; O168 5.43 4.74 13.73; O169 8.07 3.24 14.28; O170 5.57 1.96 15.77; O171 7.86 0.57 13.98"}, "notes_on_the_results": {"doubts": ["The search moved inhibitors by up to 1.5 Å across the face, and the energies include that. No barrier to those moves was calculated, so the layer may block more than this shows."]}}, {"sort": "the reaction of a pose as DFT relaxed it", "equation": "RuO₄ → its products* (Ru–O parted)", "outcome": "A pose that the learned potential had reached from the gas, with springs keeping the precursor whole, reacted as DFT relaxed it. No barrier before that pose was searched for.", "values": [{"quantity": "reaction energy with all the products on the surface, from the layer and the gas apart", "eV": {"r²SCAN+rVV10": -5.0, "optB88-vdW": -4.28, "rev-vdW-DF2": -4.19}, "agreement": "The slab's 3 methods with dispersion agree on the sign, and span 0.81 eV, or 16% of r²SCAN+rVV10's value."}], "states": [{"state": "the products on the surface", "energy_eV": -5.0, "height_of_its_Ru_above_the_undisturbed_layer's_highest_heavy_atom_Å": -1.6, "bonded_neighbours_Å": {"Ru167": "O168 1.70, O169 2.04, O170 2.05, O171 2.08, Ru87 2.40, Ru83 2.70, Ru82 2.71"}, "bader_charges_e": {"Ru167": 1.35}, "work_function_eV": 3.58, "dipole_e_Å": 1.35}]}], "not_searched": ["No further reaction was searched, since in the learned potential the precursor reacts freely with the face itself."], "note_on_the_rates": "The bound precursor hardly leaves at these temperatures, so its metal is taken up however slowly it then reacts.", "rates": {"celsius": [150, 250, 350], "gas_pressure_Pa": 10, "log10_collisions_with_a_site_per_second": [4.3, 4.3, 4.2], "the_whole_molecule": {"vibrations": "estimated", "entropy_of_adsorption_J_per_mol_K_at_250_C_and_1_bar": -175, "desorption": {"log10_prefactor_per_second_at_250_C": 17.2, "arrhenius_activation_energy_eV_at_250_C": {"r²SCAN+rVV10": 4.63, "rev-vdW-DF2": 3.99, "optB88-vdW": 4.12}, "log10_rate_constant_per_second": {"r²SCAN+rVV10": [-38.0, -27.4, -20.3], "rev-vdW-DF2": [-30.3, -21.2, -15.1], "optB88-vdW": [-31.9, -22.5, -16.1], "spread": [7.7, 6.2, 5.2]}}, "log10_share_of_sites_taken_if_it_did_not_react": {"r²SCAN+rVV10": [0.0, 0.0, 0.0], "rev-vdW-DF2": [0.0, 0.0, 0.0], "optB88-vdW": [0.0, 0.0, 0.0], "spread": [0.0, 0.0, 0.0]}}, "reactions": [{"equation": "RuO₄ → RuO₃* + O*", "note": "No barrier was found on the path to its product, so its rate is an upper limit.", "vibrations": "from the clean face and estimated", "log10_chance_that_a_colliding_molecule_reacts_before_it_leaves": {"r²SCAN+rVV10": [0.0, 0.0, 0.0], "rev-vdW-DF2": [0.0, 0.0, 0.0], "optB88-vdW": [0.0, 0.0, 0.0], "spread": [0.0, 0.0, 0.0]}, "log10_rate_per_site_per_second_if_it_were_the_only_reaction": {"r²SCAN+rVV10": [4.3, 4.3, 4.2], "rev-vdW-DF2": [4.3, 4.3, 4.2], "optB88-vdW": [4.3, 4.3, 4.2], "spread": [0.0, 0.0, 0.0]}}, {"equation": "RuO₄ → its products* (Ru–O parted)", "note": "No barrier was found on the path to its product, so its rate is an upper limit.", "vibrations": "estimated", "log10_rate_per_site_per_second_if_it_were_the_only_reaction": {"r²SCAN+rVV10": [4.3, 4.3, 4.2], "rev-vdW-DF2": [4.3, 4.3, 4.2], "optB88-vdW": [4.3, 4.3, 4.2], "spread": [0.0, 0.0, 0.0]}}]}}, "on_the_layer_with_one_molecule_missing": {"the_layer_alone": {"room_above_the_roomiest_site_Å": 3.5, "work_function_eV": 3.3, "dipole_e_Å": 1.62}, "binding": {"value": {"quantity": "adsorption energy of the whole precursor, which is negative where it binds", "eV": {"r²SCAN+rVV10": -4.66, "optB88-vdW": -4.25, "rev-vdW-DF2": -4.09}, "agreement": "The slab's 3 methods with dispersion agree on the sign, and span 0.57 eV, or 12% of r²SCAN+rVV10's value."}, "held_by": "bonding of its O to the face's Ru and bonding of its Ru to the face's Ru", "shortest_distances_Å": {"its O to the face's Ru": 1.94}, "height_of_its_Ru_above_the_undisturbed_layer's_highest_heavy_atom_Å": -0.9, "bader_charge_of_the_bound_molecule_e": -1.51}, "reactions": [{"sort": "scission of its Ru–O bond", "equation": "RuO₄ → RuO₃* + O*", "outcome": "DFT converged a saddle. On the way in between the inhibitors, the potential found no hump that lay above both its own top of the reaction and a level 1.1 eV under the gas. That top lies below the bound precursor, so no barrier from there was found.", "doubts": ["Some of these results are doubtful; see the notes after them."], "values": [{"quantity": "energy of the saddle, from the layer and the gas apart", "eV": {"r²SCAN+rVV10": -5.53, "optB88-vdW": -4.86, "rev-vdW-DF2": -4.78}, "agreement": "The slab's 3 methods with dispersion agree on the sign, and span 0.75 eV, or 14% of r²SCAN+rVV10's value."}, {"quantity": "that top less the same reaction's on the clean face, each from its own reactants apart, in its own cell and at its own best site, which needn't be the same one", "eV": {"r²SCAN+rVV10": -0.27, "optB88-vdW": -0.3, "rev-vdW-DF2": -0.24}, "agreement": "The slab's 3 methods with dispersion agree on the sign, and span 0.06 eV, or 22% of r²SCAN+rVV10's value."}, {"quantity": "reaction energy with all the products on the surface, from the layer and the gas apart", "eV": {"r²SCAN+rVV10": -5.58, "optB88-vdW": -4.88, "rev-vdW-DF2": -4.78}, "agreement": "The slab's 3 methods with dispersion agree on the sign, and span 0.80 eV, or 14% of r²SCAN+rVV10's value."}], "notes": ["In optB88-vdW the atoms' moments differ much from r²SCAN+rVV10's in the products on the surface.", "In rev-vdW-DF2 the atoms' moments differ much from r²SCAN+rVV10's in the products on the surface."], "states": [{"state": "the reaction's top", "energy_eV": -5.53, "lengths_Å": {"Ru156–O160": 2.39, "O160–Ru95": 2.01}, "height_of_its_Ru_above_the_undisturbed_layer's_highest_heavy_atom_Å": -1.5, "bonded_neighbours_Å": {"Ru95": "O160 2.01, O157 2.05, 10 Ru at 2.56 to 2.96", "Ru156": "O158 1.69, O159 1.99, O157 2.00, O160 2.39, Ru86 2.38, Ru95 2.96, Ru91 2.96", "O160": "Ru95 2.01, Ru91 2.03, Ru100 2.07, Ru156 2.39"}, "bader_charges_e": {"Ru95": 0.46, "Ru156": 1.34, "O160": -0.96}, "moments_muB": {"cell": 0.31, "Ru95": -0.01, "Ru156": 0.37, "O160": 0.0}, "work_function_eV": 3.69, "dipole_e_Å": 1.26}, {"state": "the products on the surface", "energy_eV": -5.58, "lengths_Å": {"Ru156–O160": 2.72, "O160–Ru95": 1.99}, "height_of_its_Ru_above_the_undisturbed_layer's_highest_heavy_atom_Å": -1.5, "bonded_neighbours_Å": {"Ru95": "O160 1.99, O157 2.06, 10 Ru at 2.55 to 3.08", "Ru156": "O158 1.69, O159 1.96, O157 1.96, Ru86 2.39, Ru91 3.08, Ru95 3.08", "O160": "Ru100 1.98, Ru95 1.99, Ru91 2.03"}, "bader_charges_e": {"Ru95": 0.47, "Ru156": 1.33, "O160": -0.93}, "moments_muB": {"cell": 0.41, "Ru95": -0.02, "Ru156": 0.52, "O160": 0.01}, "work_function_eV": 3.69, "dipole_e_Å": 1.26}], "notes_on_the_results": {"doubts": ["Its saddle wasn't followed down to the reactants and the products."]}}, {"sort": "the reaction of a pose as DFT relaxed it", "equation": "RuO₄ → its products* (Ru–O parted)", "outcome": "A pose that the learned potential had reached from the gas, with springs keeping the precursor whole, reacted as DFT relaxed it. No barrier before that pose was searched for.", "values": [{"quantity": "reaction energy with all the products on the surface, from the layer and the gas apart", "eV": {"r²SCAN+rVV10": -5.95, "optB88-vdW": -5.28, "rev-vdW-DF2": -5.21}, "agreement": "The slab's 3 methods with dispersion agree on the sign, and span 0.74 eV, or 12% of r²SCAN+rVV10's value."}], "states": [{"state": "the products on the surface", "energy_eV": -5.95, "height_of_its_Ru_above_the_undisturbed_layer's_highest_heavy_atom_Å": -1.5, "bonded_neighbours_Å": {"Ru156": "O158 1.69, O157 1.85, O160 1.96, Ru95 2.50, Ru90 2.70, Ru86 2.81"}, "bader_charges_e": {"Ru156": 1.32}, "work_function_eV": 3.72, "dipole_e_Å": 1.23}], "positions_Å": {"the products on the surface": "Ru81 10.74 3.04 12.38; Ru85 13.58 3.10 12.39; Ru86 9.36 5.39 12.34; Ru90 12.12 5.55 12.41; Ru91 8.10 7.73 12.34; Ru95 10.82 7.83 12.37; Ru156 10.74 6.54 14.51; O157 9.40 5.27 14.29; O158 11.78 6.60 15.83; O159 12.15 3.91 13.50; O160 9.55 7.98 13.92"}}], "not_searched": ["No further reaction was searched, since in the learned potential the precursor reacts freely with the face itself."], "note_on_the_rates": "The bound precursor hardly leaves at these temperatures, so its metal is taken up however slowly it then reacts.", "rates": {"celsius": [150, 250, 350], "gas_pressure_Pa": 10, "log10_collisions_with_a_site_per_second": [4.3, 4.3, 4.2], "the_whole_molecule": {"vibrations": "estimated", "entropy_of_adsorption_J_per_mol_K_at_250_C_and_1_bar": -185, "desorption": {"log10_prefactor_per_second_at_250_C": 17.7, "arrhenius_activation_energy_eV_at_250_C": {"r²SCAN+rVV10": 4.64, "rev-vdW-DF2": 4.08, "optB88-vdW": 4.23}, "log10_rate_constant_per_second": {"r²SCAN+rVV10": [-37.6, -27.0, -19.8], "rev-vdW-DF2": [-30.9, -21.5, -15.3], "optB88-vdW": [-32.7, -23.1, -16.5], "spread": [6.7, 5.5, 4.5]}}, "log10_share_of_sites_taken_if_it_did_not_react": {"r²SCAN+rVV10": [0.0, 0.0, 0.0], "rev-vdW-DF2": [0.0, 0.0, 0.0], "optB88-vdW": [0.0, 0.0, 0.0], "spread": [0.0, 0.0, 0.0]}}, "reactions": [{"equation": "RuO₄ → RuO₃* + O*", "vibrations": "from the clean face and estimated", "over_its_transition_state_from_the_bound_molecule": {"log10_rate_constant_per_second": {"r²SCAN+rVV10": ["at once", "at once", "at once"], "rev-vdW-DF2": ["at once", "at once", "at once"], "optB88-vdW": ["at once", "at once", "at once"]}}, "log10_rate_per_site_per_second_if_it_were_the_only_reaction": {"r²SCAN+rVV10": [4.3, 4.3, 4.2], "rev-vdW-DF2": [4.3, 4.3, 4.2], "optB88-vdW": [4.3, 4.2, 4.2], "spread": [0.0, 0.1, 0.0]}}, {"equation": "RuO₄ → its products* (Ru–O parted)", "note": "No barrier was found on the path to its product, so its rate is an upper limit.", "vibrations": "estimated", "log10_chance_that_a_colliding_molecule_reacts_before_it_leaves": {"r²SCAN+rVV10": [0.0, 0.0, 0.0], "rev-vdW-DF2": [0.0, 0.0, 0.0], "optB88-vdW": [0.0, 0.0, 0.0], "spread": [0.0, 0.0, 0.0]}, "log10_rate_per_site_per_second_if_it_were_the_only_reaction": {"r²SCAN+rVV10": [4.3, 4.3, 4.2], "rev-vdW-DF2": [4.3, 4.3, 4.2], "optB88-vdW": [4.3, 4.3, 4.2], "spread": [0.0, 0.0, 0.0]}}]}}, "run_times": ["annealing of the layer with the learned potential PET-MAD and D3(BJ), 2 runs (155 to 166 atoms): 280 to 645 s each on 16 vCPUs (AMD EPYC, Intel Xeon).", "search for the precursor's poses on the layer with the learned potential PET-MAD and D3(BJ), 2 runs (160 to 171 atoms): 707 to 758 s each on 16 vCPUs (AMD EPYC, Intel Xeon).", "search for the precursor's reaction in the layer with the learned potential PET-MAD and D3(BJ), 2 runs (160 to 171 atoms): 1,765 to 2,720 s each on 16 vCPUs (Intel Xeon).", "r²SCAN+rVV10 relaxation of a molecule in the DFT code, with the learned potential PET-MAD choosing the steps (5 atoms): 27 s on 8 vCPUs (AMD EPYC).", "r²SCAN+rVV10 single point of a molecule in the DFT code, with a search for lower electronic states (5 atoms): 35 s on 8 vCPUs (AMD EPYC).", "r²SCAN+rVV10 relaxation, with the learned potential PET-MAD choosing the steps, 9 runs (155 to 171 atoms): 135 to 2,440 s each on 16 vCPUs (AMD EPYC, Intel Xeon).", "anneals by molecular dynamics, and relaxations with a learned potential, and not DFT, 3 runs (160 to 171 atoms): 190 to 298 s each on one shared H100.", "r²SCAN+rVV10 single point, with a search for lower electronic states, 9 runs (155 to 171 atoms): 2,065 to 4,073 s each on 16 vCPUs (AMD EPYC, Intel Xeon).", "rev-vdW-DF2 single point, with a search for lower electronic states, 6 runs (155 to 171 atoms): 753 to 4,069 s each on 16 vCPUs (AMD EPYC, Intel Xeon).", "optB88-vdW single point, with a search for lower electronic states, 6 runs (155 to 171 atoms): 750 to 3,517 s each on 16 vCPUs (AMD EPYC, Intel Xeon).", "rev-vdW-DF2 single point of a molecule in the DFT code, with a search for lower electronic states (5 atoms): 14 s on 8 vCPUs (AMD EPYC).", "optB88-vdW single point of a molecule in the DFT code, with a search for lower electronic states (5 atoms): 13 s on 8 vCPUs (AMD EPYC).", "r²SCAN+rVV10 search for a saddle in the DFT code, with the learned potential PET-MAD choosing the steps (160 atoms): 504 s on 16 vCPUs (AMD EPYC).", "r²SCAN+rVV10 relaxation, with the learned potential PET-MAD choosing the steps (160 atoms): 1,892 s on 32 vCPUs (Intel Xeon).", "r²SCAN+rVV10 single point, with a search for lower electronic states (160 atoms): 1,865 s on 32 vCPUs (Intel Xeon).", "rev-vdW-DF2 single point, with a search for lower electronic states, 3 runs (160 atoms): 291 to 766 s each on 32 vCPUs (AMD EPYC, Intel Xeon).", "optB88-vdW single point, with a search for lower electronic states, 3 runs (160 atoms): 280 to 866 s each on 32 vCPUs (AMD EPYC, Intel Xeon)."]}